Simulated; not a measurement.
{"formula": "La2Co2Ni", "space_group": "C2/m", "property": "orbital make-up of the electronic states", "method": {"name": "r²SCAN, with Löwdin's projections of the states", "program": "our DFT code", "known_error": "In our tests on 61 crystals, our DFT code and VASP agreed within 0.05 eV on a centre and 1 point on a share nine times in ten, but another choice of orbitals often changes a share by 10 to 60% of itself, and typically moves a centre by 0.1 eV, or by 0.3 for an early metal's d and 0.7 for a metal's p."}, "notes": ["Our DFT code projects the states on free atoms' orbitals, made orthogonal by Löwdin's method, and our own script averages over energy, so counts and shares are approximate.", "A shell's centre is the mean energy of the middle 80% of its filled states, over all its element's atoms, and its marks are the means around their 10% and 90% points. Its count includes its share of the bonds, so a formally empty shell has one too.", "Energies are from the Fermi level, and states are counted down to −12 eV, or −17 for La 5d. A shell may have gaps between its marks, so its centre is a mean and needn't be a level. Weight in a distant band can pull a mark far out, and the centre too.", "Densities of states are of both spins, and are converged to about 5%, except beside narrow peaks and in dips. Those at the Fermi level are averaged over about 0.1 eV, so beside a steep edge they take in its tail.", "The rest of the states lies in shells that aren't named, such as most elements' outer s, or in no orbital, as between the atoms. Most metals' empty p shells aren't projected on, so their neighbours' counts and shares take in part of that weight.", "The d shell of La is wide enough to take in part of the neighbours' states, so its weight in the filled states and at the Fermi level can be too high.", "The f shell of La is empty in the free atom, so its count is mixed in from other states, and its weight in the filled states and at the Fermi level depends much on the projection.", "The remaining notes are on the crystal's structure and ground state.", "r²SCAN puts the magnetic metals Cr, Fe and Co too low in energy beside many of their compounds, so one that has been made can seem unstable, most of all where that element is among its competing phases.", "r²SCAN can give a metal moments that are too large, or that the real one lacks, and can choose the wrong order."], "caution": "The crystal's structure or ground state is in some doubt; see the notes after the results.", "structure": {"cell": {"a": 10.149, "b": 4.728, "c": 9.118, "beta": 116.57}, "sites": [["La", "4i", 0.3069, 0, 0.8987], ["La", "4i", 0.3189, 0, 0.4138], ["Co", "8j", 0.0014, 0.2469, 0.2383], ["Ni", "2a", 0, 0, 0], ["Ni", "2c", 0, 0, 0.5]], "relaxed_in": "r²SCAN", "starting_structure": "a calculated one from the Alexandria database"}, "values": {"filled_shells": {"La 5d": {"electrons_per_atom": 2.5, "centre_eV": -2.17, "lower_mark_eV": -4.2, "upper_mark_eV": -0.5}, "La 4f": {"electrons_per_atom": 0.2, "centre_eV": -1.58, "lower_mark_eV": -3.2, "upper_mark_eV": -0.3}, "Co 3d": {"electrons_per_atom": 7.8, "centre_eV": -2.16, "lower_mark_eV": -3.7, "upper_mark_eV": -0.7}, "Ni 3d": {"electrons_per_atom": 8.8, "centre_eV": -2.08, "lower_mark_eV": -3.2, "upper_mark_eV": -1.0}}, "states_at_the_fermi_level_per_eV_per_atom": 0.65, "mean_states_per_eV_per_atom_in_ranges_from_the_fermi_level": {"−1.5 to 0 eV": 1.16, "−0.3 to 0 eV": 0.62, "0 to 0.3 eV": 0.79, "0 to 1.5 eV": 1.03}, "shares_at_the_fermi_level_percent": {"La 5d": 33, "Co 3d": 31, "Ni 3d": 15, "La 4f": 5, "the rest": 16}, "states_at_the_fermi_level_per_eV_per_atom_of_its_element": {"La 5d": 0.54, "La 4f": 0.077, "Co 3d": 0.51, "Ni 3d": 0.48}}, "ground_state": {"method": "r²SCAN", "program": "our DFT code", "energy_above_hull_meV_per_atom": 68, "magnetic_order": "antiferromagnetic"}, "notes_on_the_results": {"notes": ["Within 1.5 eV of the Fermi level the density of states, per eV and atom and averaged over about 0.1 eV, is highest (1.85) at −0.85 eV. Within 1.5 eV of the Fermi level it is lowest (0.61) at −0.30 eV.", "The remaining notes are on the crystal's structure and ground state.", "The crystal's relaxation began in space group C2/m with 5 atoms in the primitive cell, and didn't keep that symmetry.", "The pattern of the opposed spins is in doubt, since the order that was lowest in rougher runs seems to lack a change of structure by which the ground state gained."]}, "run_times": {"this_property": ["Our DFT code, r²SCAN single point with density of states (20 atoms, 160 k-points, 840-point k-mesh for the density of states, spin-polarised): 9.4 min on 16 vCPUs (AMD EPYC)."]}}